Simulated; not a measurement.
{"material": "amorphous Si₆₅B₂₅Mg₁₀ oxynitride with 59% N", "family": "silicate glasses and oxynitrides", "design": {"base": "Si", "second": "Mg", "second_percent": 10, "third": "B", "third_percent": 25, "fourth": null, "fourth_percent": 0, "nitrogen": 59}, "nominal_atomic_percent": {"B": 10.55, "Mg": 4.22, "N": 34.11, "O": 23.71, "Si": 27.42}, "method": "One cell of this glass, which learned potentials quenched from the melt and DFT then relaxed. One cell's values scatter about the glass's. Springs kept the hot anions from pairing. So fast a quench leaves more disorder than a real glass has, and the composition may really crystallise or unmix. VASP then calculated the cells in r²SCAN+rVV10 at one k-point, without spin. A cell counts as relaxed if no force is over 0.15 eV/Å. A learned potential proposes how the ions follow a strain or a field, and directions in which it slides are pinned. That can leave one cell's modulus a fifth too high. The moduli are Voigt's averages, an upper bound. Neighbours are counted within 1.32 times the cation's usual distance to its three nearest anions, and their means are over the cations. The mean bond length averages each kind of bond's median. The formation energy is from the elements' crystals and molecules, whose runs had their own cutoff and k-meshes, with no correction. The electrons' responses are plain r²SCAN's. The spectrum is of independent electrons on a finer mesh, with the empty bands raised by HSE06's shift. Tauc's line is fitted where α is 30,000 to 200,000 per cm, and no gap is given where it ends well below the cells' lowest transitions. The index is at 633 nm, from ε∞ in a finite field, with that spectrum's dispersion.", "check_against_measurements": {"summary": "Against measurements on dense films and bulk glasses of oxides and oxynitrides, this method's mean error, and its root-mean-square error in a change, were: density 1% low and 5% (45 cases); Young's modulus 18% low and 21% (29 cases); index 1% high and 3% (34 cases); dielectric constant κ 3% low and 37% (76 cases); Tauc gap 13% low and 23% (31 cases, and 1 with no value). Over amorphous materials of all sorts, they were 1% high and 2% for 50 bond lengths, and 1% high and 13% for 53 coordination numbers. No formation energy or thermal conductivity was compared.", "properties": {"density": {"bar": "met", "least_change_taken_as_resolved": "12%"}, "Young's modulus": {"bar": "missed, with an error in a change of 21% (23% among films), against a bar of 11% and 64% for predicting no change", "least_change_taken_as_resolved": "26%"}, "refractive index": {"bar": "missed, with an error in a change of 4.1% among films, against a bar of 3.5% and 19% for predicting no change", "least_change_taken_as_resolved": "7%"}, "dielectric constant κ": {"bar": "missed, with an error in a change of 37% (45% among films), against a bar of 15% and 90% for predicting no change", "least_change_taken_as_resolved": "45%"}, "Tauc gap": {"bar": "missed, with an error in a change of 23%, against a bar of 9% and 39% for predicting no change", "least_change_taken_as_resolved": "26%"}, "mean bond length": {"bar": "missed, with an error in a change of 2.7% among films, against a bar of 2% and 22% for predicting no change", "least_change_taken_as_resolved": "4%"}, "mean coordination number": {"bar": "missed, with an error in a change of 13% (15% among films), against a bar of 10% and 69% for predicting no change", "least_change_taken_as_resolved": "17%"}}}, "caution": "Some of these results are doubtful; see the notes after them.", "atoms_in_the_cell": {"B": 11, "Mg": 4, "N": 33, "O": 23, "Si": 26}, "density_g_per_cm3": 2.612, "youngs_modulus_gpa": 151.601, "mean_coordination": 3.756, "mean_bond_length_angstrom": 1.691, "formation_energy_ev_per_atom": -1.716, "static_dielectric_constant": 6.478, "refractive_index": 1.79, "tauc_gap_ev": 5.095, "bulk_modulus_gpa": 94.356, "shear_modulus_gpa": 61.516, "electronic_dielectric_constant": 3.132, "hse06_gap_between_levels_at_gamma_ev": 3.961, "failures": [], "structure_from_the_learned_potential": {"cubic_cell_side_angstrom": 10.446, "positions_angstrom": {"B": [[4.031, 5.907, 5.089], [4.479, 3.104, 8.242], [6.621, 6.846, 5.933], [3.424, 7.654, 9.316], [3.388, 5.966, 0.68], [7.755, 4.117, 2.244], [3.083, 1.49, 6.428], [7.751, 1.226, 7.135], [0.751, 0.219, 6.037], [2.481, 0.542, 1.97], [4.672, 6.248, 7.387]], "Mg": [[6.009, 4.985, 0.106], [10.227, 1.668, 8.137], [1.568, 6.058, 4.362], [5.07, 3.372, 5.407]], "N": [[3.529, 1.859, 4.892], [1.522, 1.453, 6.196], [4.3, 5.191, 1.358], [7.057, 1.267, 8.495], [1.397, 4.776, 7.931], [6.721, 4.883, 2.248], [0.631, 2.299, 3.584], [5.237, 7.388, 2.692], [0.627, 9.596, 7.045], [7.113, 0.022, 6.577], [0.101, 6.698, 5.739], [6.15, 8.071, 5.314], [1.634, 0.723, 0.856], [8.726, 8.442, 5.954], [2.787, 8.855, 8.776], [3.555, 2.869, 7.253], [5.374, 3.487, 9.133], [0.067, 9.308, 9.885], [3.462, 7.118, 4.703], [7.709, 6.062, 5.359], [10.431, 7.188, 8.206], [10.397, 4.368, 10.441], [2.052, 0.045, 3.245], [0.568, 5.091, 2.777], [1.901, 4.165, 5.279], [7.583, 9.989, 3.788], [3.881, 0.982, 2.082], [9.905, 10.3, 2.212], [8.895, 3.38, 2.051], [3.961, 5.368, 6.48], [3.947, 0.797, 9.745], [3.526, 7.37, 0.313], [9.742, 1.601, 10.232]], "O": [[1.522, 0.759, 8.73], [7.948, 8.857, 1.277], [8.635, 6.978, 10.078], [5.991, 6.469, 7.136], [6.163, 1.582, 0.565], [3.682, 0.367, 6.997], [8.889, 1.826, 6.846], [7.623, 9.075, 9.112], [9.194, 4.043, 4.591], [5.274, 9.481, 0.864], [6.873, 3.551, 5.972], [0.014, 10.42, 4.909], [4.041, 6.717, 8.516], [2.276, 2.983, 9.753], [9.215, 4.687, 7.129], [2.13, 5.354, 0.25], [4.802, 5.071, 4.195], [0.421, 7.032, 0.727], [7.749, 3.49, 10.122], [5.309, 9.343, 8.393], [9.174, 7.722, 3.37], [6.171, 7.185, 0.138], [4.498, 9.714, 4.181]], "Si": [[10.166, 8.179, 6.755], [0.579, 5.49, 1.186], [1.241, 9.559, 8.644], [1.795, 2.551, 4.843], [3.917, 10.116, 8.422], [0.027, 5.714, 7.251], [7.386, 9.379, 5.297], [9.246, 3.091, 0.346], [8.987, 7.131, 4.878], [5.258, 5.636, 2.667], [10.114, 7.625, 9.852], [8.17, 4.445, 5.811], [10.4, 0.24, 0.602], [7.531, 8.097, 10.392], [4.985, 7.912, 1.101], [0.43, 0.552, 3.446], [4.79, 8.115, 4.241], [1.421, 4.317, 9.572], [2.386, 1.4, 9.97], [2.628, 4.326, 6.772], [8.58, 9.237, 2.746], [6.74, 10.059, 8.176], [6.61, 2.374, 9.636], [3.63, 0.537, 3.767], [4.878, 0.612, 0.767], [10.116, 3.709, 3.299]]}}, "structure_relaxed_by_dft": {"cubic_cell_side_angstrom": 10.414, "positions_angstrom": {"B": [[4.01, 5.872, 5.095], [4.462, 3.081, 8.232], [6.607, 6.822, 5.944], [3.404, 7.622, 9.334], [3.384, 5.947, 0.715], [7.739, 4.078, 2.25], [3.074, 1.48, 6.408], [7.74, 1.232, 7.107], [0.737, 0.228, 6.006], [2.464, 0.535, 1.947], [4.668, 6.232, 7.416]], "Mg": [[6.016, 4.972, 0.119], [10.264, 1.734, 8.071], [1.564, 6.051, 4.336], [5.057, 3.345, 5.374]], "N": [[3.523, 1.854, 4.862], [1.511, 1.463, 6.17], [4.28, 5.144, 1.38], [7.03, 1.279, 8.461], [1.386, 4.745, 7.906], [6.717, 4.861, 2.257], [0.647, 2.298, 3.548], [5.245, 7.351, 2.701], [0.641, 9.557, 7.0], [7.085, 0.035, 6.539], [0.082, 6.664, 5.717], [6.131, 8.038, 5.31], [1.624, 0.72, 0.833], [8.695, 8.418, 5.907], [2.776, 8.814, 8.763], [3.551, 2.85, 7.228], [5.347, 3.495, 9.121], [0.047, 9.289, 9.833], [3.443, 7.081, 4.697], [7.674, 6.025, 5.347], [10.405, 7.165, 8.172], [10.352, 4.368, 10.41], [2.039, 0.036, 3.223], [0.552, 5.085, 2.778], [1.93, 4.166, 5.249], [7.545, 9.971, 3.758], [3.865, 0.993, 2.067], [9.866, 10.27, 2.183], [8.879, 3.344, 2.046], [3.948, 5.379, 6.5], [3.95, 0.802, 9.696], [3.504, 7.354, 0.368], [9.713, 1.615, 10.161]], "O": [[1.527, 0.766, 8.684], [7.922, 8.83, 1.243], [8.601, 6.93, 10.025], [5.991, 6.458, 7.156], [6.166, 1.581, 0.57], [3.668, 0.345, 6.958], [8.891, 1.817, 6.823], [7.615, 9.041, 9.057], [9.169, 4.018, 4.59], [5.269, 9.46, 0.86], [6.844, 3.513, 5.987], [10.405, 10.404, 4.882], [4.041, 6.678, 8.559], [2.287, 2.991, 9.748], [9.175, 4.66, 7.131], [2.113, 5.349, 0.264], [4.803, 5.043, 4.211], [0.4, 7.031, 0.738], [7.716, 3.513, 10.095], [5.299, 9.299, 8.367], [9.114, 7.693, 3.332], [6.143, 7.155, 0.139], [4.472, 9.667, 4.153]], "Si": [[10.13, 8.154, 6.713], [0.564, 5.491, 1.189], [1.235, 9.528, 8.605], [1.805, 2.552, 4.807], [3.904, 10.065, 8.384], [0.022, 5.688, 7.228], [7.35, 9.357, 5.265], [9.21, 3.089, 0.337], [8.941, 7.093, 4.844], [5.247, 5.598, 2.675], [10.076, 7.608, 9.815], [8.139, 4.413, 5.809], [10.359, 0.251, 0.573], [7.501, 8.058, 10.334], [4.972, 7.896, 1.123], [0.419, 0.55, 3.419], [4.775, 8.076, 4.245], [1.411, 4.309, 9.553], [2.389, 1.405, 9.93], [2.635, 4.314, 6.757], [8.539, 9.214, 2.716], [6.719, 10.035, 8.137], [6.584, 2.387, 9.604], [3.616, 0.53, 3.741], [4.871, 0.621, 0.761], [10.086, 3.697, 3.29]]}}, "notes_on_the_results": {"known_limit": "Over the 6 cells of amorphous Si₆₅B₂₅Mg₁₀ oxynitride with 59% N, 6 of the 63 B atoms have only two neighbours. The learned potential's fast quench often leaves such atoms, so boron's coordination here, and the properties that depend on it, needn't be a real glass's."}, "run_times": ["melt and quench on the learned potential PET-MAD-S 1.6 (with VASP's single points, to correct its pressure), 6 runs (97 to 102 atoms): 5,933 to 6,905 s each on 4 vCPUs (AMD EPYC).", "r²SCAN+rVV10 relaxation in VASP, 6 runs (97 to 102 atoms): 182 to 681 s each on 16 vCPUs (AMD EPYC, Intel Xeon).", "r²SCAN response to a field in VASP, 4 runs (97 to 102 atoms): 558 to 698 s each on 16 vCPUs (AMD EPYC, Intel Xeon).", "r²SCAN+rVV10 force constants in VASP, 4 runs (97 to 102 atoms): 345 to 783 s each on 16 vCPUs (AMD EPYC, Intel Xeon).", "r²SCAN+rVV10 elastic constants in VASP, 6 runs (97 to 102 atoms): 551 to 1,126 s each on 16 vCPUs (AMD EPYC, Intel Xeon).", "HSE06 levels in VASP, 4 runs (97 to 102 atoms): 68 to 148 s each on 16 vCPUs (AMD EPYC, Intel Xeon).", "r²SCAN optical spectrum in VASP, 4 runs (97 to 102 atoms): 353 to 598 s each on 16 vCPUs (AMD EPYC, Intel Xeon)."]}